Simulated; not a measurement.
{"formula": "NdBO3", "space_group": "P-1", "property": "refractive index and optical absorption", "method": {"name": "r²SCAN by independent particles, moved to HSE06's gap, without excitons, local fields, phonons or spin–orbit coupling", "program": "our DFT code"}, "notes": ["Local fields, which are strong in a molecule or a molecular ion, would lower the index most along its bonds, and can halve the birefringence. The 4f electrons of Nd are held in the core, so every transition from or to them is missing, and the real crystal can absorb light below these onsets.", "The onsets share the error of HSE06's gap. In our tests on 19 crystals other than halides to which it gave over 6 eV, HSE06 missed the measured gap, mostly an edge of absorption, by 0.65 eV on average, and was usually too narrow.", "Coordinates of k are in the reciprocal axes of the conventional cell.", "The remaining notes are on the crystal's structure and ground state.", "A real form can lie above another if it is made at high pressure or temperature. DFT can also misrank two forms, as r²SCAN puts rutile above anatase, and hcp Co above bcc.", "Nd is calculated as trivalent, with its 4f electrons held in the core, so their moment and levels are left out. Its PAW file is pslibrary's, regenerated with an added f projector that was set by agreement with VASP.", "The gap in r²SCAN is usually too narrow, but the 4f levels that are left out, above all Pr's and Tb's, can really lie inside a wide gap, and make the real one narrower still."], "structure": {"cell": {"a": 6.313, "b": 6.576, "c": 6.576, "alpha": 93.77, "beta": 107.98, "gamma": 107.18}, "sites": [["Nd", "2i", 0.0627, 0.3475, 0.2711], ["Nd", "2i", 0.4365, 0.215, 0.8093], ["B", "2i", 0.0233, 0.7864, 0.2423], ["B", "2i", 0.4954, 0.2742, 0.2745], ["O", "2i", 0.0265, 0.0268, 0.767], ["O", "2i", 0.0877, 0.3601, 0.6469], ["O", "2i", 0.1481, 0.7171, 0.1301], ["O", "2i", 0.3753, 0.8308, 0.799], ["O", "2i", 0.3794, 0.3843, 0.1284], ["O", "2i", 0.4629, 0.2705, 0.4684]], "relaxed_in": "r²SCAN", "starting_structure": "a measured one from the Crystallography Open Database"}, "values": {"refractive_index_at_long_wavelengths": 1.81, "electronic_permittivity": 3.29, "refractive_index_at_589_nm": 1.83, "refractive_index_at_589_nm_by_polarisation": {"at 63° from a": 1.77, "at 32° from b": 1.85, "at 29° from a": 1.88}, "birefringence_at_long_wavelengths": 0.105, "birefringence_at_589_nm": 0.109, "abbe_number": 57, "onset_of_direct_absorption_at_1_per_μm_eV": 7.02, "onset_above_band_gap_eV": 0.23, "onset_of_direct_absorption_at_10_per_μm_eV": 7.52, "direct_absorption_at_589_nm_per_μm": 0, "efficiency_of_an_ideal_solar_cell_0.5_μm_thick_by_direct_absorption_percent": 0.0}, "measured": ["Measured on NdBO3 (Pnma): refractive index 1.903 (at 589 nm, greatest principal value)."], "ground_state": {"method": "r²SCAN", "program": "our DFT code", "energy_above_hull_meV_per_atom": 6, "magnetic_order_without_4f_moments": "none"}, "notes_on_the_results": {"notes": ["Every transition is moved up by 1.14 eV, which makes the least direct gap 6.97 eV, as in HSE06. The band gap in HSE06 is 6.79 eV, and without phonons nothing is absorbed between the two.", "The transition across r²SCAN's least direct gap, at a point near k = (−0.39, 0.1, 0.54), is weak: its Kane energy 2|p|²/m is 0.02 eV, as a mean over polarisations. The first transition at that point whose mean Kane energy is 1 eV or more lies 1.02 eV higher.", "The polarisations' onsets lie close together: their spread, from where one reaches 1 per μm to where all do, is 0.04 eV.", "Up to 14 eV, the mean ε₂, smoothed, has a peak of 4.9 at 10.6 eV.", "The remaining notes are on the crystal's structure and ground state.", "The crystal lies 6 meV per atom above another structure of this formula, a measured one (COD 7209470) in space group Pnma."], "on_the_method": {"known_error": "We have no test with 4f electrons held in the core, and in our tests on 54 other crystals with direct gaps over 1.2 eV, it missed the refractive index measured below the gap by 3% on average."}}, "run_times": {"this_property": ["Our DFT code, HSE06 single point with band energies (20 atoms, 3×3×3 k-mesh, bands at 9 k-points): 3.5 min on 16 vCPUs (AMD EPYC).", "Our DFT code, r²SCAN single point with independent-particle optics, 2 runs (20 atoms, 96 k-points): 16 s (1 k-point for the optics, 59 empty bands) and 4.0 min (79 empty bands) on 16 vCPUs (AMD EPYC).", "Together these used 2.1 vCPU-hours."]}}